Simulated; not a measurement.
{"material": "amorphous SiO₂/largely crystalline HfO₂ with an oxide layer of 75% Mg and 25% Sr", "family": "dipole layers between amorphous silica and largely crystalline hafnia", "design": {"dopant": "Sr", "codopant": "Mg", "share": 75}, "added_cations_1e14_per_cm2": {"Mg": 5.44, "Sr": 1.81}, "method": "Learned potentials made this structure. NEP89 quenched the two films, and PET-MAD relaxed them, and then, with every mass set to 25 u, melted the middle of the stack at 5000 K, held it at 3200 K for 4.5 ps, cooled it to 1400 K in 9 ps and then to 100 K, and relaxed it. r²SCAN at 500 eV (PAW, Γ point, dipole correction) then relaxed it for up to 12 steps, towards 0.12 eV/Å. Atoms tagged 0 stayed where the potentials put them, and those tagged 2 moved as one body. The undoped stacks' and crystalline oxides' values were calculated beforehand in the DFT code, with the same PAW files. A threshold shift is the vacuum step of a blank, which is the same stack with a layer of HfO₂, less this stack's.", "check_against_measurements": "This method missed its check: for six elements, differences between mean shifts were 0.32 V off, where 0.25 was allowed and predicting no change gives 0.44. That supports a large change's direction, and not its size. The other quantities are unchecked. Measured with Sr alone, in other stacks: the most negative of five caps of unknown dose (Kirsch et al., Applied Physics Letters, 2008), whose shifts were 0.25 to 0.6 V in size (Sivasubramani et al., VLSI Symposium 2007).", "limits": "There is no silicon channel, gate metal or fixed charge, and the layer was put at the interface by hand. The potentials have no explicit long-range electrostatics. PET-MAD's energies favour large dipoles more than r²SCAN's do, so it probably exaggerates differences between layers. The slab's free faces can set its gap. The melt's height is fixed by an assumed volume for each oxide, which the added thickness mostly repeats.", "note": "This is one small glass. Its step scatters from glass to glass by 0.6 to 1.2 V, depending on the layer, so only the mean of many is a prediction. A state's shares are as the DFT code divides it among the atoms, and another division would give other shares.", "zero_of_the_shifts": "The blank only adds HfO₂ to HfO₂, which should shift nothing, yet its vacuum step lies 0.26 ± 0.05 V from that of the stack with no layer, for an unknown cause. So the zero of these shifts is unsure by about that much, and those from the blank were mostly more negative than the measured ones.", "threshold_shift_of_all_cells_V": {"mean": -0.595, "standard_error": 0.08, "cells": 128, "mean_from_the_stack_with_no_layer": -0.33}, "r2SCAN": {"vacuum_step_hafnia_less_silica_eV": -0.515, "slab_gap_eV": 4.189, "highest_filled_state_shares": {"O": 0.96, "Si": 0.0, "Hf": 0.04, "Mg": 0.0, "Sr": 0.0}, "lowest_empty_state_shares": {"O": 0.6, "Si": 0.1, "Hf": 0.16, "Mg": 0.1, "Sr": 0.04}, "threshold_shift_V": -1.129, "largest_force_left_eV_per_angstrom": 0.141, "dopants": {"Mg": {"effective_coordination_number": 3.99, "oxygen_bond_angstrom": 2.021, "share_of_its_oxygens_on_Si": 0.62, "share_of_its_oxygens_on_Hf": 0.52}, "Sr": {"effective_coordination_number": 5.72, "oxygen_bond_angstrom": 2.569, "share_of_its_oxygens_on_Si": 0.17, "share_of_its_oxygens_on_Hf": 0.92}}, "Si_O_Si_bridges": 41, "oxygens_on_one_Si": 14, "O_O_bonds": 0}, "structure_from_the_learned_potentials": {"cell_angstrom": [10.5, 10.5, 28.0], "elements": "O O O O O O Si Si Si O O O Si O Si Si Si Si O O O O O Si O O O Si O O Si O O O Si O O O Si O O Si O O O O O Si Si O Si O O O O O Si O O Si O Si O Si Si Si O O Si O O O O Hf Hf O Hf Hf O O Hf O O O Hf O O O O O O O Hf O Hf O O O O O Hf Hf O O O Hf Hf Hf O Hf O Hf O O O Hf O Hf O O O O O Hf O O O O O Hf O O Hf O Hf O O O Hf O O Hf Hf O Mg O O O O Sr Mg Mg Sr Mg Mg Mg O O O O", "tags": "1100110000001101000110000111010110110110110000010000101110000101010101111222211212222121212221212122212221121111211212122121111222121111111122121111111111111111", "positions_angstrom": [[1.187, 6.062, 11.681], [3.473, 5.503, 10.556], [2.245, 6.961, 5.852], [9.739, 0.756, 5.066], [0.291, 1.316, 10.738], [6.734, 9.847, 10.112], [4.377, 3.445, 6.634], [8.325, 4.834, 6.414], [2.793, 5.748, 6.781], [3.972, 4.904, 6.001], [1.731, 2.239, 8.704], [9.006, 8.667, 5.393], [8.003, 6.712, 13.124], [5.06, 0.439, 15.273], [6.05, 4.673, 8.642], [7.55, 0.073, 11.36], [5.438, 9.182, 6.47], [8.047, 7.608, 6.19], [8.058, 1.578, 6.836], [2.536, 2.584, 11.029], [4.114, 7.975, 10.326], [2.16, 9.079, 7.603], [0.265, 2.458, 6.642], [9.608, 6.411, 8.425], [4.755, 3.789, 8.194], [6.772, 3.876, 9.85], [5.658, 8.545, 15.008], [0.176, 10.262, 11.157], [3.973, 8.956, 5.795], [6.717, 9.995, 12.594], [6.451, 1.424, 6.714], [7.425, 1.648, 11.058], [3.061, 4.295, 12.804], [10.213, 9.863, 7.273], [10.264, 5.381, 11.245], [3.206, 1.807, 13.461], [1.187, 9.284, 5.195], [5.647, 6.139, 9.176], [3.549, 2.792, 12.243], [9.506, 5.06, 7.527], [9.527, 6.109, 9.994], [2.749, 5.69, 11.989], [5.422, 9.258, 8.113], [1.712, 4.614, 7.252], [3.032, 2.526, 6.52], [6.487, 8.022, 6.064], [5.645, 2.652, 6.002], [4.131, 6.574, 9.522], [9.346, 2.083, 5.976], [3.34, 6.514, 8.093], [2.411, 8.58, 6.067], [6.914, 4.845, 7.261], [5.148, 3.652, 14.511], [8.411, 7.38, 7.799], [0.858, 9.47, 9.768], [0.234, 3.895, 10.644], [1.16, 2.577, 10.242], [0.404, 7.352, 8.196], [8.251, 6.157, 5.477], [1.647, 2.975, 7.275], [6.047, 0.08, 5.91], [4.315, 9.451, 15.338], [5.942, 1.275, 8.247], [6.621, 3.053, 11.254], [10.173, 9.781, 5.652], [5.538, 10.498, 9.164], [8.738, 3.546, 5.492], [4.232, 0.276, 10.001], [0.667, 8.96, 8.217], [8.524, 8.038, 13.906], [1.15, 9.779, 12.332], [5.051, 2.805, 11.654], [0.6, 7.576, 14.788], [2.063, 4.432, 21.402], [9.06, 4.425, 21.408], [0.311, 0.29, 21.11], [0.316, 7.015, 22.503], [3.984, 8.589, 18.669], [6.422, 8.272, 17.822], [7.314, 5.541, 21.123], [4.058, 2.19, 15.407], [7.314, 0.292, 21.117], [5.565, 5.871, 22.934], [0.295, 3.012, 20.919], [3.812, 1.762, 22.503], [7.999, 10.123, 16.305], [2.061, 0.622, 22.92], [2.205, 9.348, 19.311], [5.56, 3.06, 22.888], [4.774, 2.492, 17.292], [2.071, 8.315, 22.866], [3.83, 8.264, 20.915], [0.307, 1.763, 22.502], [3.781, 9.18, 16.835], [3.821, 7.017, 22.503], [7.659, 1.734, 14.537], [9.066, 8.312, 22.88], [2.95, 4.07, 16.051], [2.067, 5.875, 22.926], [2.054, 3.062, 22.869], [5.566, 9.677, 21.399], [7.258, 10.177, 18.227], [9.062, 0.617, 22.928], [3.815, 0.292, 21.108], [5.571, 8.313, 22.878], [1.498, 2.713, 17.144], [9.043, 1.656, 16.097], [5.566, 4.426, 21.411], [0.259, 9.072, 17.232], [0.5, 10.297, 18.64], [2.229, 1.285, 18.622], [3.923, 2.149, 19.055], [5.557, 0.617, 22.926], [8.837, 4.539, 19.215], [8.653, 7.217, 16.526], [7.31, 1.763, 22.51], [3.808, 6.643, 18.488], [9.062, 9.676, 21.401], [3.06, 9.467, 14.326], [9.069, 5.87, 22.932], [3.82, 3.013, 20.922], [8.98, 9.731, 19.223], [3.818, 5.539, 21.118], [9.73, 8.788, 15.511], [5.452, 3.941, 19.26], [6.531, 5.463, 17.584], [4.781, 6.09, 15.932], [9.053, 3.06, 22.886], [7.308, 3.01, 20.925], [2.064, 9.681, 21.395], [10.221, 0.262, 14.957], [0.312, 5.538, 21.117], [4.35, 4.998, 17.624], [7.602, 1.649, 17.941], [7.345, 3.678, 18.325], [10.369, 1.459, 17.722], [3.222, 6.722, 13.118], [5.382, 10.173, 19.22], [7.079, 3.652, 14.427], [2.745, 3.792, 18.613], [0.31, 8.262, 20.917], [7.318, 7.017, 22.51], [6.587, 7.06, 16.176], [7.32, 8.261, 20.92], [2.939, 9.459, 9.91], [9.09, 10.006, 11.287], [8.01, 3.63, 16.297], [7.33, 3.804, 12.466], [9.325, 5.715, 12.553], [8.454, 6.983, 18.967], [6.869, 10.314, 14.537], [1.904, 8.144, 13.515], [9.974, 5.475, 15.339], [5.84, 8.431, 11.52], [1.653, 0.456, 14.222], [3.787, 5.236, 14.542], [6.897, 6.961, 12.031], [2.287, 1.412, 15.904], [7.5, 5.75, 14.431], [0.034, 3.164, 15.853]]}, "structure_after_r2SCAN": {"cell_angstrom": [10.5, 10.5, 28.0], "elements": "O O O O O O Si Si Si O O O Si O Si Si Si Si O O O O O Si O O O Si O O Si O O O Si O O O Si O O Si O O O O O Si Si O Si O O O O O Si O O Si O Si O Si Si Si O O Si O O O O Hf Hf O Hf Hf O O Hf O O O Hf O O O O O O O Hf O Hf O O O O O Hf Hf O O O Hf Hf Hf O Hf O Hf O O O Hf O Hf O O O O O Hf O O O O O Hf O O Hf O Hf O O O Hf O O Hf Hf O Mg O O O O Sr Mg Mg Sr Mg Mg Mg O O O O", "tags": "1100110000001101000110000111010110110110110000010000101110000101010101111222211212222121212221212122212221121111211212122121111222121111111122121111111111111111", "positions_angstrom": [[1.384, 6.027, 11.67], [3.573, 5.383, 10.466], [2.245, 6.961, 5.852], [9.739, 0.756, 5.066], [0.327, 1.329, 10.781], [6.906, 9.774, 9.971], [4.377, 3.445, 6.634], [8.325, 4.834, 6.414], [2.793, 5.748, 6.781], [3.972, 4.904, 6.001], [1.731, 2.239, 8.704], [9.006, 8.667, 5.393], [8.202, 6.634, 13.036], [5.403, 0.187, 15.077], [6.05, 4.673, 8.642], [7.669, -0.003, 11.246], [5.438, 9.182, 6.47], [8.047, 7.608, 6.19], [8.058, 1.578, 6.836], [2.675, 2.382, 10.946], [4.13, 7.918, 10.409], [2.16, 9.079, 7.603], [0.265, 2.458, 6.642], [9.608, 6.411, 8.425], [4.755, 3.789, 8.194], [6.892, 3.863, 9.75], [5.965, 8.281, 14.801], [0.276, 10.252, 11.104], [3.973, 8.956, 5.795], [6.811, 9.905, 12.452], [6.451, 1.424, 6.714], [7.557, 1.562, 10.893], [3.201, 4.093, 12.696], [10.213, 9.863, 7.273], [10.448, 5.366, 11.212], [3.514, 1.578, 13.274], [1.187, 9.284, 5.195], [5.672, 6.152, 9.163], [3.75, 2.629, 12.095], [9.506, 5.06, 7.527], [9.65, 6.072, 9.992], [2.928, 5.524, 11.93], [5.422, 9.258, 8.113], [1.712, 4.614, 7.252], [3.032, 2.526, 6.52], [6.487, 8.022, 6.064], [5.645, 2.652, 6.002], [4.144, 6.575, 9.506], [9.346, 2.083, 5.976], [3.34, 6.514, 8.093], [2.411, 8.58, 6.067], [6.914, 4.845, 7.261], [5.473, 3.399, 14.261], [8.411, 7.38, 7.799], [0.848, 9.482, 9.74], [0.421, 3.884, 10.659], [1.257, 2.53, 10.248], [0.404, 7.352, 8.196], [8.251, 6.157, 5.477], [1.647, 2.975, 7.275], [6.047, 0.08, 5.91], [4.646, 9.215, 15.087], [5.942, 1.275, 8.247], [6.803, 2.987, 11.113], [10.173, 9.781, 5.652], [5.606, 10.464, 9.17], [8.738, 3.546, 5.492], [4.406, 0.175, 10.169], [0.667, 8.96, 8.217], [8.7, 7.993, 13.782], [1.479, 9.764, 12.104], [5.232, 2.775, 11.491], [0.817, 7.356, 14.564], [2.53, 4.139, 21.094], [9.527, 4.133, 21.1], [0.778, -0.002, 20.803], [0.783, 6.723, 22.196], [4.442, 8.313, 18.345], [6.63, 8.15, 17.681], [7.781, 5.248, 20.816], [4.41, 1.948, 15.212], [7.781, -0.001, 20.809], [6.032, 5.579, 22.627], [0.762, 2.72, 20.612], [4.279, 1.47, 22.195], [8.35, 9.917, 16.097], [2.528, 0.33, 22.612], [2.666, 9.102, 19.02], [6.026, 2.767, 22.58], [5.161, 2.245, 17.051], [2.538, 8.023, 22.559], [4.297, 7.972, 20.607], [0.774, 1.471, 22.194], [4.042, 8.889, 16.541], [4.288, 6.725, 22.195], [8.02, 1.567, 14.34], [9.533, 8.02, 22.572], [3.331, 3.805, 15.875], [2.534, 5.583, 22.618], [2.521, 2.77, 22.562], [6.033, 9.385, 21.091], [7.672, 10.03, 17.992], [9.529, 0.325, 22.62], [4.282, -0.001, 20.801], [6.038, 8.021, 22.57], [1.916, 2.517, 17.018], [9.465, 1.518, 15.884], [6.032, 4.134, 21.103], [0.674, 8.832, 16.98], [0.96, 10.059, 18.382], [2.693, 1.052, 18.399], [4.482, 1.679, 18.838], [6.024, 0.324, 22.618], [9.337, 4.299, 18.911], [8.959, 7.066, 16.356], [7.777, 1.471, 22.202], [4.159, 6.405, 18.215], [9.528, 9.384, 21.093], [3.414, 9.273, 14.029], [9.536, 5.577, 22.624], [4.287, 2.72, 20.614], [9.41, 9.496, 18.933], [4.285, 5.247, 20.81], [10.031, 8.626, 15.334], [5.887, 3.632, 18.991], [6.96, 5.309, 17.468], [5.183, 5.757, 15.765], [9.52, 2.768, 22.578], [7.775, 2.718, 20.617], [2.531, 9.389, 21.087], [10.57, 0.078, 14.731], [0.779, 5.246, 20.81], [4.685, 4.681, 17.48], [8.072, 1.477, 17.674], [7.782, 3.497, 18.088], [10.801, 1.209, 17.479], [3.511, 6.488, 13.064], [5.734, 10.3, 18.836], [7.394, 3.475, 14.236], [3.119, 3.591, 18.448], [0.777, 7.97, 20.61], [7.785, 6.725, 22.202], [6.886, 6.834, 16.039], [7.787, 7.969, 20.612], [2.99, 9.537, 10.618], [9.217, 9.947, 11.33], [8.4, 3.492, 16.058], [7.61, 3.701, 12.289], [9.535, 5.655, 12.526], [8.957, 6.754, 18.734], [7.224, 10.08, 14.36], [2.218, 7.894, 13.45], [10.256, 5.27, 15.21], [6.014, 8.307, 11.407], [1.997, 0.3, 14.054], [4.122, 4.98, 14.398], [7.122, 6.863, 11.912], [2.653, 1.191, 15.73], [7.728, 5.632, 14.312], [0.435, 2.984, 15.685]]}, "run_times": ["melt and quench of 2 cells with the learned potential PET-MAD, 64 runs (160 atoms): 2,382 to 5,599 s each on 4 vCPUs (AMD EPYC, Intel Xeon).", "r²SCAN relaxation, 128 runs (160 atoms): 110 to 929 s each on 16 vCPUs (AMD EPYC, Intel Xeon).", "HSE06 single point, 4 runs (160 atoms): 426 to 671 s each on 16 vCPUs (AMD EPYC)."]}